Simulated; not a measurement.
{"formula": "Cs2CaVBr6", "space_group": "R-3m", "property": "magnetic ordering temperature, exchange couplings and magnons", "method": {"name": "r²SCAN+U+rVV10 (U = 1 eV on V) fit to collinear orders' energies, with a classical Monte Carlo", "program": "The DFT code and UppASD 6.0.2", "known_error": "On oxides and fluorides with a U it was mostly too low, and came within a quarter of the measured ordering temperature for 7 of 9 in our first test but only 1 of 11 in a second, where it gave 0.1 to 2 times the measured one, and it was far too high for a ferromagnetic iodide."}, "notes": ["These values belong to the calculated collinear order, which may well not be the real one, and another order would have others.", "The couplings are from the energies of collinear orders, with the relaxed crystal held. 9 runs were made, in cells of up to 40 atoms. The k-meshes have 9 to 16 points.", "The model leaves out anisotropy, which can hold a collinear order against a small gain.", "The Curie–Weiss temperature is much rougher than an ordering temperature, and can have the wrong sign where couplings compete.", "A coupling's neighbours are the number of such pairs that an atom of its first site has, on average.", "With the same couplings, quantum spins S would have mean-field and Curie–Weiss temperatures (S + 1)/S times as large as these classical ones.", "With a U the couplings and magnons may still be too strong. Classical spins order too low, which can hide that in the temperature.", "An element's sites are numbered as they come in the structure.", "The remaining notes are on the crystal's structure and ground state.", "In our tests on five chlorides and bromides, the gap in r²SCAN with a U was up to 1.5 eV too narrow.", "r²SCAN+U+rVV10 can choose the wrong magnetic order, or give one to a crystal that really has none."], "caution": "Some of these results are doubtful; see the notes after them.", "values": {"neel_temperature_K": null, "mean_field_temperature_K": null, "curie_weiss_temperature_K": -5.0, "model_keeps_the_order": false, "magnon_bandwidth_meV": null, "mean_spins_with_what_they_induce_μB": {"V1": 3.0, "V2": 3.0}, "chief_couplings": [{"pair": "V1–V1", "distance_Å": 7.72, "neighbours": 6, "spins": "67% opposed", "J_meV": -0.21}, {"pair": "V2–V2", "distance_Å": 7.72, "neighbours": 6, "spins": "67% opposed", "J_meV": -0.13}, {"pair": "V1–V2", "distance_Å": 7.86, "neighbours": 6, "spins": "67% opposed", "J_meV": -0.05}]}, "structure": {"cell": {"a": 7.715, "c": 38.857}, "sites": [["Cs", "6c", 0, 0, 0.126], ["Cs", "6c", 0, 0, 0.2911], ["Ca", "6c", 0, 0, 0.4136], ["V", "3a", 0, 0, 0], ["V", "3b", 0, 0, 0.5], ["Br", "18h", 0.1599, 0.8401, 0.0394], ["Br", "18h", 0.1638, 0.8362, 0.4606]], "relaxed_in": "r²SCAN+U+rVV10 (U = 1 eV on V)", "starting_structure": "a calculated one from the Alexandria database"}, "ground_state": {"method": "r²SCAN+U+rVV10", "program": "dft", "energy_above_hull_meV_per_atom": 21, "magnetic_order": "antiferromagnetic"}, "notes_on_the_results": {"notes": ["They are fitted to E = −Σ J e·e over pairs of unit vectors, so a positive J favours parallel spins. There are 3 couplings, out to 7.9 Å, which take in those of longer bonds. The fit misses the energies by 0.00 meV per spin, where those energies span 0.87 meV per spin.", "All of one atom's couplings add up to: V1 +0.52, V2 +0.35 meV. In such a sum each counts as positive where it favours this order. In the model, parallel spins lie 0.87 meV per spin above this order, with the structure held.", "Cooled in UppASD, the model ends in a spiral or canted state, 0.04 meV per spin below this order. That gain is 15.6% of the cooled state's energy. In that state the V1–V1 pairs at 7.72 Å that are parallel in this order have a mean cosine of −0.50, and the V1–V1 pairs at 7.72 Å that are opposed in this order have a mean cosine of −0.50.", "In a classical Monte Carlo (UppASD) the cooled state orders at 0.69 K, against 2.5 K in mean field. Since that state isn't the collinear order that was calculated, neither of its temperatures is given as a value. In two directions or three the order has next to no stiffness against a slow twist, since its couplings are weak there, or cancel. The Monte Carlo's figure then rests on what little holds the order together, and on the shape of the sample that was simulated, so it isn't given as a value. Whether and where the real crystal orders would also depend on quantum fluctuations and on the anisotropy, which is left out.", "The remaining notes are on the crystal's structure and ground state.", "The spins lie 7.7 Å or more apart and hardly couple, so they would be paramagnetic at all but the lowest temperatures."]}, "run_times": {"this_property": ["r²SCAN+U+rVV10 single point, 7 runs (40 atoms, 9 k-points, spin-polarised): 14 to 33 s each on 16 vCPUs (Intel Xeon), summing to 2.4 min.", "r²SCAN+U+rVV10 single point, 2 runs (20 atoms, 16 k-points, spin-polarised): 22 to 24 s each on 4 vCPUs (Intel Xeon).", "UppASD, classical Heisenberg Monte Carlo temperature scan with the model's ground state (4 spins and 24 couplings per cell, supercells of some thousands of spins): 23 s on 16 vCPUs (Intel Xeon).", "Together these used 47 vCPU-minutes."]}}